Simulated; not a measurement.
{"formula": "Ba2V4Te3O18", "space_group": "C2/c", "property": "relaxed structure and ground state", "method": {"name": "vdW-DF2", "program": "VASP 6.6.1", "in_general": "The crystal is relaxed with density functional theory in VASP, a plane-wave PAW code, using vdW-DF2, a nonlocal van der Waals functional, with spin. DFT starts from a learned potential's guess (PET-MAD or PET-OMat) where that lies near the starting structure, and from the starting structure too where the guess goes far. A few collinear magnetic orders are tried wherever a moment survives, and the relaxation keeps the starting symmetry unless such an order lowers it. All this is at 0 K, for perfectly ordered crystals, without zero-point energy, spin–orbit coupling or a Hubbard U. VASP gives the energies, forces and stresses, and our own optimiser moves the atoms and the cell, with the stress corrected for the finite cutoff."}, "values": {"volume_Å3_per_atom": 16.51, "density_g_per_cm3": 4.28, "formation_energy_eV_per_atom": -2.353, "band_gap_eV": 2.7, "least_direct_gap_eV": 2.76, "magnetic_order": "none"}, "structure": {"cell": {"a": 20.748, "b": 5.8, "c": 15.005, "beta": 99.18}, "sites": [["Ba", "8f", 0.1644, 0.0706, 0.2958], ["V", "8f", 0.0179, 0.1242, 0.1048], ["V", "8f", 0.226, 0.0258, 0.0894], ["Te", "4e", 0, 0.6431, 0.25], ["Te", "8f", 0.1146, 0.4009, 0.9675], ["O", "8f", 0.0352, 0.177, 0.9907], ["O", "8f", 0.042, 0.1344, 0.681], ["O", "8f", 0.0563, 0.2301, 0.3837], ["O", "8f", 0.0726, 0.3088, 0.1622], ["O", "8f", 0.0926, 0.3121, 0.8422], ["O", "8f", 0.1729, 0.1275, 0.9849], ["O", "8f", 0.1908, 0.1849, 0.6404], ["O", "8f", 0.1961, 0.4165, 0.4302], ["O", "8f", 0.2353, 0.2482, 0.163]], "relaxed_in": "vdW-DF2", "starting_structure": "a measured one from the Crystallography Open Database", "before_relaxation": {"space_group": "C2/c", "cell": {"a": 19.81, "b": 5.619, "c": 14.817, "beta": 98.87}, "sites": [["Ba", "8f", 0.164, 0.0646, 0.2953], ["V", "8f", 0.0176, 0.0934, 0.1012], ["V", "8f", 0.2258, 0.0166, 0.0868], ["Te", "4e", 0, 0.6253, 0.25], ["Te", "8f", 0.1101, 0.3997, 0.9691], ["O", "8f", 0.0253, 0.1855, 0.9816], ["O", "8f", 0.0456, 0.155, 0.6861], ["O", "8f", 0.0528, 0.2106, 0.3734], ["O", "8f", 0.0802, 0.2718, 0.1486], ["O", "8f", 0.0906, 0.3262, 0.8438], ["O", "8f", 0.1667, 0.1241, 0.9864], ["O", "8f", 0.1944, 0.2002, 0.6409], ["O", "8f", 0.1944, 0.4144, 0.4371], ["O", "8f", 0.237, 0.2387, 0.1606]]}}, "measured": ["Measured at an unlisted temperature: a = 19.810 Å, b = 5.619 Å, c = 14.817 Å and β = 98.87° (Liang et al., Journal of Solid State Chemistry, 2017; COD 1560485). The relaxed volume is 9.4% larger. In the measured cell, the relaxed fractional coordinates put the farthest atom 0.34 Å from its measured place."], "notes_on_the_results": {"notes": ["Relaxed Ba₂V₄Te₃O₁₈: space group C2/c, 54 atoms in the primitive cell, 16.51 Å³ per atom, 4.28 g/cm³", "Neighbours: Ba has 10 O at 2.79 to 3.32 Å [1 more O at 3.98 Å]. V1 has 5 O (4 at 1.69 to 1.90 and 1 at 2.41 Å). V2 has 4 O at 1.67 to 1.86 Å [VO₄ tetrahedron, uneven bonds, angles 106 to 113°]. Te1 has 4 O (2 at 1.95 and 2 at 2.20 Å, the nearest two 97° apart). Te2 has 4 O at 1.93 to 2.17 Å. O1 has 2 V at 1.83 and 2.41 Å and 1 Te at 2.17 Å. O2, O6 and O8 have 1 V at 1.80 to 1.90 Å, 1 Te at 1.95 to 2.14 Å (V–O–Te 129 to 138°) and 1 Ba at 2.85 to 3.07 Å. O3 and O4 have 1 V at 1.69 Å and 1 Ba at 2.89 to 2.93 Å. O5 has 2 Te at 1.93 and 2.20 Å (129° apart) and 1 Ba at 2.82 Å. O7 has 1 V at 1.67 Å and 2 Ba at 2.89 and 3.32 Å. O9 has 1 V at 1.69 Å and 2 Ba at 2.79 and 2.85 Å. The shortest V–V distance is 3.43 Å and Ba–V 3.54 Å.", "DFT ends in this structure both from the starting structure and from a learned potential's guess.", "Formation energy: −2.353 eV per atom, from bcc Ba (space group Im-3m), bcc V (space group Im-3m), trigonal Te (space group P3_121) and O₂ molecules.", "Magnetism: no moments survive from a start with parallel spins.", "Band gap (vdW-DF2): 2.70 eV, indirect, from the zone-boundary point k = (1, 0, 0) to a point near k = (0, 0.1, 0). The least direct gap is 2.76 eV, at the zone-boundary point k = (1, 0, 0). Here k is in the reciprocal axes of the conventional cell."]}, "run_times": {"this_calculation": ["The learned potential PET-OMat, first guess at the structure, which DFT may not use (54 atoms): 11 s on 4 vCPUs (Intel Xeon).", "VASP, vdW-DF2 single point, 3 runs (54 atoms): from 6.5 min (9 k-points, spin-polarised, light settings) to 18 min (24 k-points) on 32 vCPUs, summing to 36 min.", "The learned potential PET-OMat, finite-difference Hessian to precondition DFT's relaxation, 2 runs (54 atoms): 15 to 17 s each on 4 vCPUs.", "VASP, vdW-DF2 relaxation, 2 runs (54 atoms, 9 k-points): 44 min (11 steps) and 1.7 h (13 steps) on 32 vCPUs.", "VASP, vdW-DF2 single point with band energies (54 atoms, 15 k-points, bands at 102 k-points): 90 min on 32 vCPUs (Intel Xeon).", "Together these used 145 vCPU-hours."]}}